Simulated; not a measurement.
{"pair": "Mo–Sb", "atomic_numbers": [42, 51], "series": ["Short-range repulsion between Mo and another atom", "Short-range repulsion between Sb and another atom"], "about": "The energy of two neutral atoms as they're pushed together, over that of the separate atoms in the same method. It sets how an ion scatters and slows in plasma etching, sputtering and implantation. Each value is that of the lowest electronic state found with the nuclei at rest. A real collision can be too fast to stay in that state, and can eject electrons, and in a solid the neighbours change the last few eV.", "method": "All-electron calculations in PySCF, spin-unrestricted, with scalar relativity (spin-free X2C), Gaussian nuclei, density fitting and no spin–orbit coupling. The basis is Dyall's uncontracted all-electron triple-zeta one, to which we added even-tempered diffuse functions, and d and f functions in its gaps. It has no counterpoise correction. Of the functionals, r²SCAN is the main one, and only ωB97M-V has a term for dispersion.", "search": "At each distance r²SCAN searched the spins and the numbers of filled σ, π, δ and φ orbitals, in the like double-zeta basis, with real orbitals and the symmetry C2v. It moved one electron at a time, tried the neighbouring distances' configurations and orbitals, and tried opposite spins on the two atoms. The other methods ranked up to twelve of its configurations within 2 eV of its lowest, in that basis. Its own lowest few and each of theirs were then run in the triple-zeta basis, where each method gives its lowest. They all start from r²SCAN's orbitals, so they can miss a state that it puts higher or lacks, as where Hartree–Fock would part the two spins further, or slide into another of the same symmetry. No solution's stability was tested, so one may be a saddle point, and too high. For each free atom, up to eight within 2 eV were run in every method. A d-block atom was also run from every high-spin filling of its s and d orbitals, and of their hybrids. Under about 100 eV, Hartree–Fock then made a like search of its own for the pair, and gives the lower of its two results. MP2 and CCSD(T) weren't run on that search's states.", "correlated_methods": "CCSD(T) is unrestricted MP2 in the triple-zeta basis, plus the difference between CCSD(T) and MP2 in the double-zeta one, without its highest empty orbitals. For the pair it's the lowest over the configurations that are lowest in r²SCAN, ωB97M-V or MP2. A run with an amplitude over 0.6 has broken down, and isn't counted, for the pair or for an atom. CCSD(T) also needs the same Hartree–Fock determinant in both bases. So under 100 eV it isn't given where a jump in the difference between their MP2 correlation energies suggests otherwise, as at about 0.2% of points. MP2 and CCSD(T) correlate the outer 29 of the 93 electrons, and are given only at distances where a gap still lies between those and the rest. In MP2 tests of four heavy pairs that freeze shallow shells, that raised the repulsion by up to 4% at 20 to 110 eV, and by up to 16% at a few eV.", "formulas": "ZBL, Kr–C and Molière aren't calculations of this pair. They're the general screened Coulomb formulas that simulators of sputtering and implantation use, with the last two on Firsov's screening length, as in SDTrimSP's manual (Mutzke et al., report IPP 2019-02).", "numerical_checks": "A sample of 89 pairs was searched again, about twice as widely. Atoms with open d shells are the hardest to search, and there is one such atom in 39 of those pairs, and two in 14. Of the sample's 1845 distances, the second search was over 0.05 eV lower at 5 (at worst by 0.08 eV, for Mg–La at 2.2 Å, or 4% of its energy of 2.11 eV), and the first at 4 (at worst by 0.12 eV, for Br–Zr at 2 Å, or 7.1% of its energy of -1.67 eV). At 24 test geometries of 12 pairs, a much finer grid, exact integrals on the same density, and dropping fewer nearly dependent functions each moved r²SCAN's repulsion by at most 0.004 eV, and at most 0.7%.", "lab_check": "This sort of pair hasn't been checked against measurements, which we have only for pairs of noble gases. Pairs of noble gases missed our check against 26 curves of 14 pairs, which were fitted to the scattering of fast beams between 1954 and 1974, and mostly come from one review (Leonas, Sov. Phys. Usp. 15, 266 (1973)). At the middles of those curves, from 0.4 to 78 eV, r²SCAN's closest approach is off by a mean 5.4% (the mark was 5%, the signed mean is +3.7% and the worst 13%), CCSD(T)'s by 5.4% and the ZBL formula's by 9.7%. In its changes between pairs, of a mean 0.61 Å, r²SCAN is off by 21% (the mark was a third), with the right sign in 219 of the 222 over 0.1 Å.", "doubts": ["Some of these results are doubtful; see the notes after them."], "free_atoms_in_r²SCAN": {"Mo": {"spin": 6, "highest_filled_level_eV": -4.82}, "Sb": {"spin": 3, "highest_filled_level_eV": -5.83}}, "energies_eV": [{"distance_Å": 0.35, "r²SCAN": 8404.8, "LDA": 8379.5, "PBE0": 8399.3, "ωB97M-V": 8404.2, "Hartree–Fock": 8423.3, "MP2": 8415.3, "CCSD(T)": 8416.8, "ZBL": 8461.9, "Kr–C": 7924.2, "Molière": 8881.8}, {"distance_Å": 0.4, "r²SCAN": 5766.9, "LDA": 5745.2, "PBE0": 5762.5, "ωB97M-V": 5766.0, "Hartree–Fock": 5782.8, "MP2": 5774.0, "CCSD(T)": 5775.3, "ZBL": 5849.7, "Kr–C": 5449.0, "Molière": 6384.7}, {"distance_Å": 0.45, "r²SCAN": 4135.8, "LDA": 4117.2, "PBE0": 4132.5, "ωB97M-V": 4135.2, "Hartree–Fock": 4151.1, "MP2": 4142.5, "CCSD(T)": 4143.4, "ZBL": 4157.5, "Kr–C": 3846.3, "Molière": 4689.6}, {"distance_Å": 0.5, "r²SCAN": 3071.8, "LDA": 3057.8, "PBE0": 3069.5, "ωB97M-V": 3072.1, "Hartree–Fock": 3084.1, "MP2": 3077.5, "CCSD(T)": 3078.5, "ZBL": 3022.1, "Kr–C": 2774.6, "Molière": 3499.5}, {"distance_Å": 0.6, "r²SCAN": 1768.1, "LDA": 1755.8, "PBE0": 1766.1, "ωB97M-V": 1768.0, "Hartree–Fock": 1781.2, "MP2": 1770.5, "CCSD(T)": 1772.3, "ZBL": 1682.8, "Kr–C": 1520.9, "Molière": 2015.2}, {"distance_Å": 0.7, "r²SCAN": 1025.7, "LDA": 1016.0, "PBE0": 1024.0, "ωB97M-V": 1025.5, "Hartree–Fock": 1036.0, "MP2": 1026.6, "CCSD(T)": 1028.2, "ZBL": 987.6, "Kr–C": 879.1, "Molière": 1197.1}, {"distance_Å": 0.8, "r²SCAN": 608.3, "LDA": 600.9, "PBE0": 607.0, "ωB97M-V": 608.1, "Hartree–Fock": 616.2, "MP2": 608.1, "CCSD(T)": 609.5, "ZBL": 602.7, "Kr–C": 528.1, "Molière": 726.6}, {"distance_Å": 0.9, "r²SCAN": 379.7, "LDA": 373.8, "PBE0": 378.8, "ωB97M-V": 379.4, "Hartree–Fock": 386.4, "MP2": 379.0, "CCSD(T)": 380.3, "ZBL": 379.4, "Kr–C": 326.3, "Molière": 448.2}, {"distance_Å": 1.0, "r²SCAN": 247.4, "LDA": 242.1, "PBE0": 246.5, "ωB97M-V": 246.9, "Hartree–Fock": 253.7, "MP2": 246.3, "CCSD(T)": 247.7, "ZBL": 245.0, "Kr–C": 205.9, "Molière": 279.9}, {"distance_Å": 1.1, "r²SCAN": 164.7, "LDA": 159.8, "PBE0": 164.0, "ωB97M-V": 164.3, "Hartree–Fock": 171.3, "MP2": 163.5, "CCSD(T)": 164.9, "ZBL": 161.8, "Kr–C": 132.0, "Molière": 176.6}, {"distance_Å": 1.2, "r²SCAN": 110.6, "LDA": 106.0, "PBE0": 110.0, "ωB97M-V": 110.1, "Hartree–Fock": 117.2, "MP2": 109.2, "CCSD(T)": 110.6, "ZBL": 109.0, "Kr–C": 85.67, "Molière": 112.4}, {"distance_Å": 1.3, "r²SCAN": 74.51, "LDA": 70.33, "PBE0": 74.03, "ωB97M-V": 74.02, "Hartree–Fock": 81.05, "MP2": 73.0, "CCSD(T)": 74.37, "ZBL": 74.74, "Kr–C": 56.11, "Molière": 71.98}, {"distance_Å": 1.4, "r²SCAN": 50.36, "LDA": 46.82, "PBE0": 50.2, "ωB97M-V": 50.09, "Hartree–Fock": 55.87, "MP2": 49.03, "CCSD(T)": 50.27, "ZBL": 52.12, "Kr–C": 37.04, "Molière": 46.39}, {"distance_Å": 1.5, "r²SCAN": 33.43, "LDA": 30.5, "PBE0": 33.32, "ωB97M-V": 33.42, "Hartree–Fock": 38.02, "MP2": 32.61, "CCSD(T)": 33.51, "ZBL": 36.9, "Kr–C": 24.59, "Molière": 30.05}, {"distance_Å": 1.6, "r²SCAN": 21.93, "LDA": 19.02, "PBE0": 21.86, "ωB97M-V": 22.01, "Hartree–Fock": 26.06, "MP2": 21.19, "CCSD(T)": 21.95, "ZBL": 26.48, "Kr–C": 16.42, "Molière": 19.55}, {"distance_Å": 1.8, "r²SCAN": 7.796, "LDA": 5.455, "PBE0": 7.783, "ωB97M-V": 7.892, "Hartree–Fock": 12.34, "MP2": 7.858, "CCSD(T)": 7.812, "ZBL": 14.13, "Kr–C": 7.406, "Molière": 8.372}, {"distance_Å": 2.0, "r²SCAN": 1.512, "LDA": -0.539, "PBE0": 1.567, "ωB97M-V": 1.724, "Hartree–Fock": 5.407, "MP2": 1.862, "CCSD(T)": 1.513, "ZBL": 7.846, "Kr–C": 3.385, "Molière": 3.629}, {"distance_Å": 2.2, "r²SCAN": -1.036, "LDA": -2.825, "PBE0": -0.941, "ωB97M-V": -0.76, "Hartree–Fock": 2.112, "MP2": -0.521, "CCSD(T)": -0.985, "ZBL": 4.489, "Kr–C": 1.564, "Molière": 1.589}, {"distance_Å": 2.4, "r²SCAN": -1.879, "LDA": -3.364, "PBE0": -1.779, "ωB97M-V": -1.624, "Hartree–Fock": 0.578, "MP2": -1.357, "CCSD(T)": -1.749, "ZBL": 2.628, "Kr–C": 0.728, "Molière": 0.702}], "closest_approach": {"about": "The turning point of a head-on collision with that energy in the centre-of-mass frame, by interpolating each method's energies.", "values": [{"energy_eV": 1, "distance_Å": {"r²SCAN": 2.028, "LDA": 1.928, "PBE0": 2.032, "ωB97M-V": 2.042, "Hartree–Fock": 2.323, "MP2": 2.053, "CCSD(T)": 2.028, "ZBL": 2.777, "Kr–C": 2.317, "Molière": 2.313}, "formulas'_errors_in_%_of_r²SCAN's_distance": {"ZBL": 36.9, "Kr–C": 14.2, "Molière": 14.1}, "of_the_methods_but_Hartree–Fock": {"spread_in_%_of_r²SCAN's_distance": 6.2, "against_ZBL": "all stop the atoms closer together"}}, {"energy_eV": 3, "distance_Å": {"r²SCAN": 1.934, "LDA": 1.862, "PBE0": 1.935, "ωB97M-V": 1.941, "Hartree–Fock": 2.131, "MP2": 1.945, "CCSD(T)": 1.934, "ZBL": 2.35, "Kr–C": 2.031, "Molière": 2.046}, "formulas'_errors_in_%_of_r²SCAN's_distance": {"ZBL": 21.5, "Kr–C": 5.0, "Molière": 5.8}, "of_the_methods_but_Hartree–Fock": {"spread_in_%_of_r²SCAN's_distance": 4.3, "against_ZBL": "all stop the atoms closer together"}}, {"energy_eV": 10, "distance_Å": {"r²SCAN": 1.756, "LDA": 1.714, "PBE0": 1.756, "ωB97M-V": 1.758, "Hartree–Fock": 1.853, "MP2": 1.755, "CCSD(T)": 1.757, "ZBL": 1.916, "Kr–C": 1.724, "Molière": 1.758}, "formulas'_errors_in_%_of_r²SCAN's_distance": {"ZBL": 9.1, "Kr–C": -1.8, "Molière": 0.1}, "of_the_methods_but_Hartree–Fock": {"spread_in_%_of_r²SCAN's_distance": 2.5, "against_ZBL": "all stop the atoms closer together"}}, {"energy_eV": 30, "distance_Å": {"r²SCAN": 1.526, "LDA": 1.504, "PBE0": 1.525, "ωB97M-V": 1.527, "Hartree–Fock": 1.563, "MP2": 1.52, "CCSD(T)": 1.527, "ZBL": 1.562, "Kr–C": 1.451, "Molière": 1.5}, "formulas'_errors_in_%_of_r²SCAN's_distance": {"ZBL": 2.3, "Kr–C": -4.9, "Molière": -1.7}, "of_the_methods_but_Hartree–Fock": {"spread_in_%_of_r²SCAN's_distance": 1.5, "against_ZBL": "all stop the atoms closer together"}}, {"energy_eV": 100, "distance_Å": {"r²SCAN": 1.225, "LDA": 1.214, "PBE0": 1.224, "ωB97M-V": 1.224, "Hartree–Fock": 1.243, "MP2": 1.222, "CCSD(T)": 1.225, "ZBL": 1.222, "Kr–C": 1.164, "Molière": 1.226}, "formulas'_errors_in_%_of_r²SCAN's_distance": {"ZBL": -0.2, "Kr–C": -5.0, "Molière": 0.1}, "of_the_methods_but_Hartree–Fock": {"spread_in_%_of_r²SCAN's_distance": 0.9, "against_ZBL": "they disagree on the sign"}}, {"energy_eV": 300, "distance_Å": {"r²SCAN": 0.954, "LDA": 0.95, "PBE0": 0.953, "ωB97M-V": 0.954, "Hartree–Fock": 0.959, "MP2": 0.953, "CCSD(T)": 0.954, "ZBL": 0.953, "Kr–C": 0.918, "Molière": 0.985}, "formulas'_errors_in_%_of_r²SCAN's_distance": {"ZBL": -0.1, "Kr–C": -3.8, "Molière": 3.3}, "of_the_methods_but_Hartree–Fock": {"spread_in_%_of_r²SCAN's_distance": 0.5, "against_ZBL": "they disagree on the sign"}}, {"energy_eV": 1000, "distance_Å": {"r²SCAN": 0.705, "LDA": 0.703, "PBE0": 0.704, "ωB97M-V": 0.705, "Hartree–Fock": 0.707, "MP2": 0.705, "CCSD(T)": 0.705, "ZBL": 0.698, "Kr–C": 0.676, "Molière": 0.736}, "formulas'_errors_in_%_of_r²SCAN's_distance": {"ZBL": -1.0, "Kr–C": -4.1, "Molière": 4.4}, "of_the_methods_but_Hartree–Fock": {"spread_in_%_of_r²SCAN's_distance": 0.3, "against_ZBL": "all stop the atoms farther apart"}}, {"energy_eV": 3000, "distance_Å": {"r²SCAN": 0.504, "LDA": 0.503, "PBE0": 0.504, "ωB97M-V": 0.504, "Hartree–Fock": 0.505, "MP2": 0.504, "CCSD(T)": 0.504, "ZBL": 0.501, "Kr–C": 0.4878, "Molière": 0.527}, "formulas'_errors_in_%_of_r²SCAN's_distance": {"ZBL": -0.6, "Kr–C": -3.2, "Molière": 4.6}, "of_the_methods_but_Hartree–Fock": {"spread_in_%_of_r²SCAN's_distance": 0.2, "against_ZBL": "all stop the atoms farther apart"}}]}, "momentum_transfer_cross_section": {"about": "The classical scattering integral of 1 − cos θ over the impact area, at that energy in the centre-of-mass frame, by our own quadrature. A calculated curve counts only where it's positive, so the pair's attraction is left out. The nuclear stopping is the energy that the moving atom loses to one at rest, integrated over the impact area, and so is that area times half its loss in a head-on collision. It's for the elements' mean masses, and leaves out electronic stopping.", "values": [{"energy_eV": 100, "area_Å²": {"r²SCAN": 5.49, "LDA": 5.38, "PBE0": 5.47, "ωB97M-V": 5.47, "MP2": 5.43, "CCSD(T)": 5.48, "ZBL": 5.43, "Kr–C": 4.87, "Molière": 5.33}, "formulas'_errors_in_%_of_r²SCAN's_area": {"ZBL": -1.0, "Kr–C": -11.3, "Molière": -2.9}, "nuclear_stopping": {"Mo on Sb": {"energy_in_the_laboratory_eV": 179, "eV_Å²": {"r²SCAN": 484.0, "ZBL": 479.0}}, "Sb on Mo": {"energy_in_the_laboratory_eV": 227, "eV_Å²": {"r²SCAN": 614.0, "ZBL": 607.0}}}}, {"energy_eV": 300, "area_Å²": {"r²SCAN": 3.43, "LDA": 3.39, "PBE0": 3.42, "ωB97M-V": 3.42, "MP2": 3.41, "CCSD(T)": 3.43, "ZBL": 3.37, "Kr–C": 3.11, "Molière": 3.54}, "formulas'_errors_in_%_of_r²SCAN's_area": {"ZBL": -1.7, "Kr–C": -9.1, "Molière": 3.2}, "nuclear_stopping": {"Mo on Sb": {"energy_in_the_laboratory_eV": 536, "eV_Å²": {"r²SCAN": 906.0, "ZBL": 891.0}}, "Sb on Mo": {"energy_in_the_laboratory_eV": 681, "eV_Å²": {"r²SCAN": 1150.0, "ZBL": 1130.0}}}}, {"energy_eV": 1000, "area_Å²": {"r²SCAN": 1.89, "LDA": 1.88, "PBE0": 1.89, "ωB97M-V": 1.89, "MP2": 1.89, "CCSD(T)": 1.89, "ZBL": 1.87, "Kr–C": 1.75, "Molière": 2.06}, "formulas'_errors_in_%_of_r²SCAN's_area": {"ZBL": -1.1, "Kr–C": -7.3, "Molière": 9.0}, "nuclear_stopping": {"Mo on Sb": {"energy_in_the_laboratory_eV": 1788, "eV_Å²": {"r²SCAN": 1660.0, "ZBL": 1650.0}}, "Sb on Mo": {"energy_in_the_laboratory_eV": 2269, "eV_Å²": {"r²SCAN": 2110.0, "ZBL": 2090.0}}}}, {"energy_eV": 3000, "area_Å²": {"r²SCAN": 1.03, "LDA": 1.02, "PBE0": 1.03, "ωB97M-V": 1.03, "MP2": 1.03, "CCSD(T)": 1.03, "ZBL": 1.0, "Kr–C": 0.947, "Molière": 1.12}, "formulas'_errors_in_%_of_r²SCAN's_area": {"ZBL": -2.4, "Kr–C": -7.9, "Molière": 9.1}, "nuclear_stopping": {"Mo on Sb": {"energy_in_the_laboratory_eV": 5364, "eV_Å²": {"r²SCAN": 2720.0, "ZBL": 2650.0}}, "Sb on Mo": {"energy_in_the_laboratory_eV": 6807, "eV_Å²": {"r²SCAN": 3450.0, "ZBL": 3370.0}}}}]}, "electronic_states": {"about": "In r²SCAN. The screening is the energy as a share of the bare nuclei's repulsion. The spin is the excess of electrons with one spin over those with the other, or 2S. Where S² is well over S(S + 1), the determinant mixes several spin states, and its spin needn't be the true ground state's. Other methods' spins are given where their lowest configuration's differs. A dipole is positive if the second atom's end is. The next configuration's energy is over the lowest's, and is given only where one that was run lies within 1 eV. It has to differ in its numbers of σ, π, δ or φ electrons, or of doubly filled orbitals.", "values": [{"distance_Å": 0.35, "screening": 0.0954, "electrons": "35 σ, 38 π, 16 δ, 4 φ", "spin": 3, "S²": 3.77, "highest_filled_level_eV": -5.08, "dipole_D": -1.92, "next_configuration_eV": 0.98, "starts_tried": 16}, {"distance_Å": 0.4, "screening": 0.0748, "electrons": "36 σ, 37 π, 16 δ, 4 φ", "spin": 1, "S²": 0.77, "highest_filled_level_eV": -3.94, "dipole_D": -1.55, "spin_in_other_methods": {"Hartree–Fock": 3}, "next_configuration_eV": 0.68, "starts_tried": 17}, {"distance_Å": 0.45, "screening": 0.0603, "electrons": "36 σ, 37 π, 16 δ, 4 φ", "spin": 1, "S²": 0.85, "highest_filled_level_eV": -4.03, "dipole_D": -2.54, "spin_in_other_methods": {"Hartree–Fock": 3}, "next_configuration_eV": 0.32, "starts_tried": 23}, {"distance_Å": 0.5, "screening": 0.0498, "electrons": "36 σ, 38 π, 17 δ, 2 φ", "spin": 7, "S²": 15.77, "highest_filled_level_eV": -5.15, "dipole_D": -4.02, "starts_tried": 26}, {"distance_Å": 0.6, "screening": 0.0344, "electrons": "37 σ, 40 π, 16 δ", "spin": 1, "S²": 0.75, "highest_filled_level_eV": -3.87, "dipole_D": -0.27, "next_configuration_eV": 0.86, "starts_tried": 12}, {"distance_Å": 0.7, "screening": 0.0233, "electrons": "37 σ, 40 π, 16 δ", "spin": 1, "S²": 0.75, "highest_filled_level_eV": -3.98, "dipole_D": -0.27, "starts_tried": 9}, {"distance_Å": 0.8, "screening": 0.0158, "electrons": "37 σ, 40 π, 16 δ", "spin": 1, "S²": 0.75, "highest_filled_level_eV": -4.12, "dipole_D": -0.4, "starts_tried": 7}, {"distance_Å": 0.9, "screening": 0.0111, "electrons": "37 σ, 40 π, 16 δ", "spin": 1, "S²": 0.75, "highest_filled_level_eV": -4.22, "dipole_D": -0.48, "starts_tried": 6}, {"distance_Å": 1.0, "screening": 0.00802, "electrons": "37 σ, 40 π, 16 δ", "spin": 1, "S²": 0.75, "highest_filled_level_eV": -4.17, "dipole_D": -0.4, "starts_tried": 6}, {"distance_Å": 1.1, "screening": 0.00587, "electrons": "37 σ, 40 π, 16 δ", "spin": 1, "S²": 0.75, "highest_filled_level_eV": -4.05, "dipole_D": -0.11, "next_configuration_eV": 0.92, "starts_tried": 11}, {"distance_Å": 1.2, "screening": 0.0043, "electrons": "37 σ, 40 π, 16 δ", "spin": 1, "S²": 0.75, "highest_filled_level_eV": -4.01, "dipole_D": -0.05, "next_configuration_eV": 0.91, "starts_tried": 32}, {"distance_Å": 1.3, "screening": 0.00314, "electrons": "37 σ, 40 π, 16 δ", "spin": 1, "S²": 0.75, "highest_filled_level_eV": -4.0, "dipole_D": -0.28, "next_configuration_eV": 0.86, "starts_tried": 32}, {"distance_Å": 1.4, "screening": 0.00229, "electrons": "38 σ, 40 π, 15 δ", "spin": 1, "S²": 1.11, "highest_filled_level_eV": -3.76, "dipole_D": 0.79, "spin_in_other_methods": {"Hartree–Fock": 5}, "next_configuration_eV": 0.07, "starts_tried": 34}, {"distance_Å": 1.5, "screening": 0.00163, "electrons": "38 σ, 40 π, 15 δ", "spin": 3, "S²": 3.77, "highest_filled_level_eV": -3.62, "dipole_D": 0.39, "spin_in_other_methods": {"Hartree–Fock": 5}, "next_configuration_eV": 0.32, "starts_tried": 42}, {"distance_Å": 1.6, "screening": 0.00114, "electrons": "39 σ, 40 π, 14 δ", "spin": 3, "S²": 3.79, "highest_filled_level_eV": -3.61, "dipole_D": -0.66, "spin_in_other_methods": {"Hartree–Fock": 5}, "next_configuration_eV": 0.11, "starts_tried": 33}, {"distance_Å": 1.8, "screening": 0.000455, "electrons": "39 σ, 40 π, 14 δ", "spin": 3, "S²": 3.82, "highest_filled_level_eV": -4.47, "dipole_D": -1.85, "starts_tried": 26}, {"distance_Å": 2.0, "screening": 9.8e-05, "electrons": "39 σ, 40 π, 14 δ", "spin": 3, "S²": 3.92, "highest_filled_level_eV": -5.0, "dipole_D": -2.52, "starts_tried": 25}, {"distance_Å": 2.2, "screening": -7.39e-05, "electrons": "39 σ, 40 π, 14 δ", "spin": 3, "S²": 4.22, "highest_filled_level_eV": -5.19, "dipole_D": -2.96, "starts_tried": 25}, {"distance_Å": 2.4, "screening": -0.000146, "electrons": "39 σ, 40 π, 14 δ", "spin": 3, "S²": 4.7, "highest_filled_level_eV": -5.29, "dipole_D": -3.17, "starts_tried": 27}]}, "convergence_with_the_basis": [{"distance_Å": 0.5, "r²SCAN_eV": {"double_zeta": 3096.9, "triple_zeta": 3071.8, "quadruple_zeta": 3057.6}, "triple_over_quadruple_in_%": 0.5}, {"distance_Å": 1.0, "r²SCAN_eV": {"double_zeta": 250.4, "triple_zeta": 247.4, "quadruple_zeta": 246.0}, "triple_over_quadruple_in_%": 0.5}, {"distance_Å": 1.5, "r²SCAN_eV": {"double_zeta": 33.9, "triple_zeta": 33.43, "quadruple_zeta": 33.25}, "triple_over_quadruple_in_%": 0.5}, {"distance_Å": 2.0, "r²SCAN_eV": {"double_zeta": 1.573, "triple_zeta": 1.512, "quadruple_zeta": 1.485}, "triple_over_quadruple_in_%": 1.8}], "against_VASP": {"about": "How close VASP's PAW files can come. These are other runs than those above: r²SCAN without spin and with Fermi smearing of 0.3 eV, for the pair and its atoms, so that both codes treat spin and occupations alike. The values are free energies. VASP had its PBE-made files, a cubic box of 11 Å and the stated cutoff. Its error is against PySCF with all electrons, and includes those of its frozen cores, its overlapping spheres, its cutoff and its box, and that of PySCF's basis. The box's reached 3.5% in tests with Cs, at 3 eV. VASP's error is given as a percentage only where the all-electron repulsion is over 3 eV. A null is a run that didn't converge or finish, as VASP's may not where its spheres overlap far.", "values": [{"distance_Å": 1.0, "all_electrons_eV": 242.8, "VASP_eV": {"Mo and Sb at 400 eV": 53.98, "Mo_pv and Sb at 400 eV": 82.0, "Mo_sv_GW and Sb_sv_GW at 900 eV": 267.5}, "error_in_%": {"Mo and Sb at 400 eV": -77.8, "Mo_pv and Sb at 400 eV": -66.2, "Mo_sv_GW and Sb_sv_GW at 900 eV": 10.2}}, {"distance_Å": 1.1, "all_electrons_eV": 160.1, "VASP_eV": {"Mo and Sb at 400 eV": 42.66, "Mo_pv and Sb at 400 eV": 62.22, "Mo_sv_GW and Sb_sv_GW at 900 eV": 168.0}, "error_in_%": {"Mo and Sb at 400 eV": -73.4, "Mo_pv and Sb at 400 eV": -61.1, "Mo_sv_GW and Sb_sv_GW at 900 eV": 4.9}}, {"distance_Å": 1.2, "all_electrons_eV": 105.9, "VASP_eV": {"Mo and Sb at 400 eV": 33.92, "Mo_pv and Sb at 400 eV": 48.31, "Mo_sv_GW and Sb_sv_GW at 900 eV": 108.2}, "error_in_%": {"Mo and Sb at 400 eV": -68.0, "Mo_pv and Sb at 400 eV": -54.4, "Mo_sv_GW and Sb_sv_GW at 900 eV": 2.2}}, {"distance_Å": 1.3, "all_electrons_eV": 69.79, "VASP_eV": {"Mo and Sb at 400 eV": 26.88, "Mo_pv and Sb at 400 eV": 37.6, "Mo_sv_GW and Sb_sv_GW at 900 eV": 70.57}, "error_in_%": {"Mo and Sb at 400 eV": -61.5, "Mo_pv and Sb at 400 eV": -46.1, "Mo_sv_GW and Sb_sv_GW at 900 eV": 1.1}}, {"distance_Å": 1.4, "all_electrons_eV": 45.62, "VASP_eV": {"Mo and Sb at 400 eV": 20.99, "Mo_pv and Sb at 400 eV": 28.79, "Mo_sv_GW and Sb_sv_GW at 900 eV": 45.89}, "error_in_%": {"Mo and Sb at 400 eV": -54.0, "Mo_pv and Sb at 400 eV": -36.9, "Mo_sv_GW and Sb_sv_GW at 900 eV": 0.6}}, {"distance_Å": 1.5, "all_electrons_eV": 29.21, "VASP_eV": {"Mo and Sb at 400 eV": 15.82, "Mo_pv and Sb at 400 eV": 21.25, "Mo_sv_GW and Sb_sv_GW at 900 eV": 29.27}, "error_in_%": {"Mo and Sb at 400 eV": -45.9, "Mo_pv and Sb at 400 eV": -27.3, "Mo_sv_GW and Sb_sv_GW at 900 eV": 0.2}}, {"distance_Å": 1.6, "all_electrons_eV": 17.77, "VASP_eV": {"Mo and Sb at 400 eV": 10.98, "Mo_pv and Sb at 400 eV": 14.58, "Mo_sv_GW and Sb_sv_GW at 900 eV": 17.74}, "error_in_%": {"Mo and Sb at 400 eV": -38.2, "Mo_pv and Sb at 400 eV": -17.9, "Mo_sv_GW and Sb_sv_GW at 900 eV": -0.1}}, {"distance_Å": 1.8, "all_electrons_eV": 4.221, "VASP_eV": {"Mo and Sb at 400 eV": 2.661, "Mo_pv and Sb at 400 eV": 3.913, "Mo_sv_GW and Sb_sv_GW at 900 eV": 4.185}, "error_in_%": {"Mo and Sb at 400 eV": -37.0, "Mo_pv and Sb at 400 eV": -7.3, "Mo_sv_GW and Sb_sv_GW at 900 eV": -0.9}}, {"distance_Å": 2.0, "all_electrons_eV": -1.881, "VASP_eV": {"Mo and Sb at 400 eV": -2.284, "Mo_pv and Sb at 400 eV": -1.964, "Mo_sv_GW and Sb_sv_GW at 900 eV": -1.903}}, {"distance_Å": 2.2, "all_electrons_eV": -4.212, "VASP_eV": {"Mo and Sb at 400 eV": -4.327, "Mo_pv and Sb at 400 eV": -4.261, "Mo_sv_GW and Sb_sv_GW at 900 eV": -4.223}}, {"distance_Å": 2.4, "all_electrons_eV": -4.728, "VASP_eV": {"Mo and Sb at 400 eV": -4.749, "Mo_pv and Sb at 400 eV": -4.743, "Mo_sv_GW and Sb_sv_GW at 900 eV": -4.73}}]}, "notes_on_the_results": {"doubts": ["At 1.6 Å a coupled-cluster amplitude is over 0.25, so one determinant describes the pair poorly, and MP2 and CCSD(T) are less sure there."]}, "run_times": ["a free atom's levels in PySCF, in r²SCAN and then Hartree–Fock, to choose its frozen core, 2 runs (1 atoms): 10 to 17 s each on 16 vCPUs (AMD EPYC).", "all-electron runs of a free atom in PySCF: a search of its configurations in r²SCAN, and then LDA, PBE0, ωB97M-V, Hartree–Fock, MP2 and CCSD(T), 2 runs (1 atoms): 137 to 209 s each on 16 vCPUs (AMD EPYC).", "all-electron runs of the pair at each distance in PySCF: a search of its configurations in r²SCAN, and then LDA, PBE0, ωB97M-V, Hartree–Fock, MP2 and CCSD(T) (2 atoms): 7,633 s on 32 vCPUs (AMD EPYC).", "a search of the pair's configurations, in all-electron Hartree–Fock in PySCF (2 atoms): 3,211 s on 16 vCPUs (Intel Xeon).", "all-electron runs of a free atom in PySCF, from each high-spin filling of its s and d orbitals: r²SCAN, LDA, PBE0, ωB97M-V, Hartree–Fock, MP2 and CCSD(T) (1 atoms): 227 s on 16 vCPUs (AMD EPYC).", "all-electron r²SCAN single points without spin in PySCF, of the pair and its atoms (2 atoms): 215 s on 16 vCPUs (AMD EPYC)."]}